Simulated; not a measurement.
{"formula": "HfRuIrAl", "space_group": "F-43m", "property": "Mössbauer parameters", "of": {"nucleus": "193Ir"}, "method": {"name": "r²SCAN", "program": "dft", "known_error": "In our tests its isomer shifts missed 7 measured ones by 0.12 mm/s on average, of a range of 2.5, but none was in an alloy."}, "notes": ["The parameters are for atoms at rest. They are calculated with harder PAW data than usual. Velocities are for the γ ray of 73 keV.", "The isomer shift is against Ir metal, from the density at the nucleus by a straight line that is fitted to the measured shifts of 7 sites. So few sites make the known error itself unsure, and five of them are complex ions, which we calculated in salts of our own choice.", "The values leave out spin–orbit coupling.", "The remaining notes are on the crystal's structure and ground state.", "The ground state's two gaps alone don't show whether spin–orbit coupling has inverted the bands.", "In an intermetallic compound, boride, carbide or silicide of a transition metal, the gap in r²SCAN can be too wide as well as too narrow."], "values": {"sites": {"Ir": {"isomer_shift_mm_per_s": 0.23, "quadrupole_splitting_mm_per_s": 0}}}, "structure": {"cell": {"a": 6.249}, "sites": [["Hf", "4a", 0, 0, 0], ["Ru", "4c", 0.25, 0.25, 0.25], ["Ir", "4d", 0.75, 0.75, 0.75], ["Al", "4b", 0.5, 0.5, 0.5]], "relaxed_in": "r²SCAN", "starting_structure": "a calculated one from the Alexandria database"}, "ground_state": {"method": "r²SCAN", "program": "dft", "energy_above_hull_meV_per_atom": 0, "magnetic_order": "none"}, "notes_on_the_results": {"notes": ["By Löwdin's projections, Ir's d orbitals hold 8.02 electrons. These counts move charge from anions to cations, so they compare only between sites with like neighbours, and to about 0.03 electron."]}, "run_times": {"this_property": ["r²SCAN single point with electric field gradients (4 atoms, 9×9×9 k-mesh, 800 eV cutoff): 9 s on 4 vCPUs (AMD EPYC).", "r²SCAN single point (4 atoms, 9×9×9 k-mesh): 6 s on 4 vCPUs (AMD EPYC).", "Together these used 60 vCPU-seconds."]}}